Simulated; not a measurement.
{"formula": "MoO3", "space_group": "Pnma", "property": "doping limits", "method": {"name": "r²SCAN+rVV10 supercells of the charged native defects, at one k-point, corrected for their size, and set against HSE06's band edges, with the energies of some that come near setting a limit from a larger supercell of 256 atoms", "program": "VASP 6.6.1, with our DFT code for the band edges and the permittivity, and pydefect 0.10.1 for the correction", "known_error": "Where two crystals' limits differed by 0.75 eV or more, the one with the lower value had reached the higher measured carrier density in 26 of 26 p-type pairs, mostly against three oxides, and 36 of 47 n-type ones, and in wide gaps the limits can be too hopeful by 0.7 eV or more."}, "notes": ["The limits are from vacancies of Mo and O; interstitial Mo and O; the antisites O on Mo and Mo on O. Net charges are in brackets, with any spin. With its electrons paired, each is taken at its usual charges, or, if it has none, at growing charges of both signs, up to one that is too great for it, and beyond 4 only as far as its ions' full charges lead. Unpaired electrons are tried where one of those states has a level for them. A listed state needn't be the defect's stable one anywhere in the gap, and at a high charge may include carriers that the host traps beside it. The supercell has 128 atoms, and its images lie 10.7 Å apart. There, at one mean-value k-point, away from Γ, VASP relaxed 72 defect structures with PBEsol, and then, with r²SCAN+rVV10, each defect's best at each charge that it held. A relaxation stops, often at its first step in the second functional, once it is predicted to gain under 4 meV more in the first or 8 meV in the second, and that gain is counted. One that runs out of steps may have up to 50 meV left. The size correction (after Kumagai and Oba) uses a static permittivity of 7 to 29 by axis.", "A limit is the Fermi level at which the first of these native defects costs nothing, and says nothing of whether a dopant dissolves or is shallow.", "The remaining notes are on the crystal's structure and ground state.", "A real form can lie above another if it is made at high pressure or temperature. DFT can also misrank two forms, as r²SCAN puts rutile above anatase, and hcp Co above bcc.", "The gap in r²SCAN+rVV10 is typically 20 to 30% too narrow, by our tests."], "caution": "The crystal's structure or ground state is in some doubt; see the notes after the results.", "structure": {"cell": {"a": 13.767, "b": 3.677, "c": 3.906}, "sites": [["Mo", "4c", 0.105, 0.25, 0.0779], ["O", "4c", 0.0889, 0.25, 0.5206], ["O", "4c", 0.2256, 0.25, 0.0345], ["O", "4c", 0.4338, 0.25, 0.4999]], "relaxed_in": "r²SCAN+rVV10", "starting_structure": "a measured one from the Crystallography Open Database"}, "values": {"host_band_gap_eV": 3.27, "p_type_limit_above_valence_band_eV": 1.2, "n_type_limit_below_conduction_band_eV": null, "growth_for_these_limits": "the one that needs the least gas"}, "ground_state": {"method": "r²SCAN+rVV10", "program": "our DFT code", "energy_above_hull_meV_per_atom": 24, "magnetic_order": "none"}, "notes_on_the_results": {"notes": ["Aligned by the mean electrostatic potential, HSE06's valence-band top lies 0.65 eV below r²SCAN+rVV10's, and its conduction-band bottom 0.31 eV above r²SCAN+rVV10's, whose gap is 2.32 eV with the supercell's settings. HSE06 can make a gap this wide too narrow, and both limits too hopeful. In our tests the limits were up to 0.7 eV too hopeful in main-group oxides and nitrides, and the gaps fell shortest in salts, while those of titanates and a tantalate were about right. The chemical potentials are bounded by the crystal's competing phases, calculated in our DFT code with r²SCAN+rVV10 at 0 K, and by O₂ at 1000 K and 1 bar, with free energies from CODATA and the NIST-JANAF tables. Any lower form of its own formula is ignored.", "With r²SCAN+rVV10, VASP also relaxed the defects that come within 0.2 eV of setting the p-type limit in a larger supercell, of 256 atoms whose images lie 15.6 Å apart, and corrected them likewise. That changed their energies by +1.22 eV for interstitial Mo (6+), +0.82 eV for interstitial Mo (5+, spin 1/2), −0.09 eV for the O vacancy (2+) and +1.81 eV for Mo on O (6+). The results include those changes, while the structures and the other defects' energies are the first cell's. The first cell alone gave a p-type limit of 1.31 eV. In our tests, doubling the cell once more moved such defects' pinning levels by 0.03 eV on average, either way, and by 0.16 at most.", "p-type limit: 1.20 eV, counted from the valence-band top into the gap. With the Fermi level there, the O vacancy (2+) costs nothing. This is with chemical potentials, counted from the elements at 0 K, of −5.86 eV for Mo and −0.81 eV for O, in equilibrium with solid Mo₉O₂₆ from the Materials Project. By these energies the crystal can't form from O₂ at 1000 K and 1 bar (−1.10 eV for O), so the growth that needs the least of that gas is taken, whether or not it is the best. For p-type doping it is usually the worst.", "In that growth, with the Fermi level at the valence-band top, the formation energies, in the order in which the donors would pin it, are −2.39 eV for the O vacancy (2+), −6.64 eV for interstitial Mo (6+), −5.37 eV for interstitial Mo (5+, spin 1/2), −4.32 eV for Mo on O (5+, spin 1/2), −4.35 eV for Mo on O (6+), −2.19 eV for Mo on O (4+, spin 1), −0.52 eV for the O vacancy (+, spin 1/2), 1.08 eV for Mo on O (3+, spin 1/2), 3.22 eV for Mo on O (2+, spin 1) and 5.20 eV for Mo on O (+, spin 1/2). Around the O vacancy (2+), its nearest Mo (at first 1.74 Å away) moves about 0.55 Å outwards.", "n-type limit: not settled, since a calculation gave no energy for the Mo vacancy (4−) and the Mo vacancy (5−), which might pin first. The structures that did settle put it at −0.33 eV or more, counted from the conduction-band bottom into the gap. Only with the Fermi level at that value would the Mo vacancy (6−, spin 1) cost nothing. This is in the same growth.", "In that growth, with the Fermi level at the conduction-band bottom, the formation energies, in the order in which the acceptors would pin it, are 2.01 eV for the Mo vacancy (6−, spin 1), 1.20 eV for interstitial O (2−), 3.75 eV for O on Mo (4−, spin 1), 4.09 eV for O on Mo (3−, spin 1/2), 7.09 eV for Mo on O (4−, spin 1), 4.47 eV for O on Mo (2−), 2.37 eV for interstitial O (−, spin 1/2), 8.58 eV for Mo on O (2−) and 7.16 eV for O on Mo (−, spin 1/2). Around the Mo vacancy (6−, spin 1), one O atom nearby moves 1.3 Å, and then has 1 O at 1.30 Å.", "O on Mo (2+), O on Mo (+), Mo on O (8+) and Mo on O (7+) are left out, since each doesn't hold that charge here, and takes electrons from the valence band or from distant atoms. The Mo vacancy (5−), Mo on O (−) and Mo on O (3−) are left out, since each doesn't hold that charge here, and gives electrons to the conduction band or to distant atoms. Whether a defect holds a charge was tested only in PBEsol or r²SCAN, so a state that is left out might be held with the Fermi level between r²SCAN's band edge and HSE06's. A hole or an electron in a wide orbital that is made of a band's own states is taken to move with that band's edge from r²SCAN to HSE06. The formation energies above include that change, which is 0.92 eV for the Mo vacancy (6−, spin 1), 0.31 eV for O on Mo (4−, spin 1), 0.65 eV for O on Mo (−, spin 1/2), 1.22 eV for Mo on O (2−) and 0.61 eV for Mo on O (4−, spin 1).", "The remaining notes are on the crystal's structure and ground state.", "The crystal lies 24 meV per atom above another structure of this formula, in space group P2_1/c."]}, "run_times": {"this_property": ["Our DFT code, r²SCAN single point, 2 runs (16 atoms): 12 s (50 k-points) and 14 s (196 k-points) on 4 vCPUs (Intel Xeon).", "Our DFT code, r²SCAN single point with band energies, 3 runs (16 atoms): from 7 s (50 k-points, bands at 8 k-points) to 12 s (120 k-points, bands at 4 k-points) on 4 vCPUs, summing to 29 s.", "Our DFT code, HSE06 single point with band energies (16 atoms, 50 k-points, bands at 5 k-points): 41 s on 16 vCPUs (AMD EPYC).", "Our DFT code, r²SCAN DFPT Γ-point phonons, permittivity and Born charges with their ground state (16 atoms, 50 k-points, further k-points of its own for the field's response): 2.6 min on 4 vCPUs (Intel Xeon Platinum 8488C).", "pydefect, finite-size charge corrections, 97 runs: 2 to 5 s each on 4 vCPUs (AMD EPYC), summing to 5.9 min.", "Its runs, timed or not, include those on the perfect crystal, and any on an element, but not those behind its hull of competing phases."]}}